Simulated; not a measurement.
{"formula": "Mg3IrCu", "space_group": "Cmcm", "property": "optical response and colour of a metal", "method": {"name": "r²SCAN", "program": "dft", "known_error": "In our tests on 21 metals, its reflectance near 633 nm missed the measured one by 4 percentage points in the median, but by 19 to 28 in copper, TiN and AuAl₂, and in an earlier test by 38 in VN."}, "notes": ["The spectrum is that of independent particles, without local fields or spin–orbit coupling. The free electrons' damping isn't calculated, but taken as 0.1 eV. The transitions between bands are smeared by 0.1 eV, and their lifetimes, which would smooth peaks and dips, are left out.", "A reflectance is a flat surface's at normal incidence, and the colour is that of its mirror reflection in daylight. They and ε are means over polarisations. The film is free-standing and has that mean ε, and the sunlight is AM1.5G. The sphere is far smaller than the wavelength, and a value for a range is a mean over photon energy.", "r²SCAN puts the filled d bands of Cu too high, so any transitions from them begin too low, in a true metal by some tenths of an eV.", "The lowest plasmon is taken as the first energy at which ε₁ rises through zero with an ε₂ under 2, or under 5 if that zero is sharp. The strongest peak of energy loss can lie far higher. Over 8 eV ε₁ often grazes zero, so the plasmon can be many eV wide, and another zero could have counted. Its energy hasn't been tested against measurement."], "structure": {"cell": {"a": 4.461, "b": 16.319, "c": 4.457}, "sites": [["Mg", "4c", 0, 0.0653, 0.25], ["Mg", "4c", 0, 0.2492, 0.25], ["Mg", "4c", 0, 0.4309, 0.25], ["Ir", "4c", 0, 0.8453, 0.25], ["Cu", "4c", 0, 0.6613, 0.25]], "relaxed_in": "r²SCAN", "starting_structure": "a calculated one from the Alexandria database"}, "values": {"unscreened_plasma_energy_of_free_electrons_eV": 5.39, "least_unscreened_plasma_energy_over_polarisations_eV": 4.75, "polarisation_of_plasmon_and_onset": "along a", "lowest_plasmon_eV": 14.17, "interband_onset_eV": null, "reflectance_percent": {"450 nm": 55, "550 nm": 56, "633 nm": 64, "650 nm": 66}, "permittivity_at_633_nm": {"ε1": -8.9, "ε2": 12}, "interband_ε2": {"0.5 eV": 95, "0.75 eV": 61, "1 eV": 37, "1.25 eV": 23, "1.5 eV": 16, "2 eV": 12, "3 eV": 10, "5 eV": 4.4}, "plasmonic_quality_−ε1/ε2_at_633_nm": 0.73, "colour_CIELAB": {"L*": 80, "a*": 5, "b*": 3, "C*": 5}, "sunlight_absorbed_by_an_opaque_piece_percent": 31, "daylight_through_a_10_nm_film_percent": 33, "width_of_hyperbolic_range_eV": 0.0, "absorption_of_a_small_sphere_in_water_um2_per_um3": {"400 to 700 nm": 22, "700 to 1350 nm": 4.1}, "mean_interband_ε2_from_800_to_2500_nm": 42}, "ground_state": {"method": "r²SCAN", "program": "dft", "energy_above_hull_meV_per_atom": 66, "magnetic_order": "none"}, "notes_on_the_results": {"notes": ["The free electrons' plasma energy is 5.39 eV (5.7 along a, 4.7 along b and 5.7 along c). The plasmon is given for light polarised along a, where the crystal conducts best. With the transitions between bands, the lowest plasmon lies at 14.17 eV, where that polarisation's ε₁ rises through zero and ε₂, with the free electrons' part, is 0.87.", "For light polarised along a, the ε₂ of the transitions between bands is already over 1 at 0.3 eV, the lowest energy that is looked at, so no onset is given. A clear window, in which it stays under 1 just above the plasmon, is looked for only where the plasmon lies under 5 eV.", "At 633 nm, depending on the polarisation, it reflects 66% along a, 62% along b and 64% along c, a contrast of 4 points.", "The absorption of a small sphere of it in water has no strong, clear peak between 0.5 and 5 eV, but rises to 121 μm² per μm³ by 5 eV. The sphere's plasmon needs ε₁ near −3.5 and a small ε₂."]}, "run_times": {"this_property": ["r²SCAN single point with independent-particle optics (10 atoms, 384 k-points, 192-point k-mesh for the optics, 127 bands, k·p interpolation between the k-points): 2.5 min on 4 vCPUs (AMD EPYC)."]}}